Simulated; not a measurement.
{"formula": "BaLa2NiO5", "space_group": "Immm", "property": "altermagnetism and spin splitting", "method": {"name": "r²SCAN+U (U = 2.4 eV on Ni)", "program": "dft", "known_error": "Its classing of a given order agreed with a second analysis for all 137 antiferromagnets in our tests, so it is as sure as the calculated order and structure."}, "notes": ["The remaining notes are on the crystal's structure and ground state.", "In our tests on oxides of divalent Mn or Ni, the gap in r²SCAN with a U was mostly too narrow, by up to 1.8 eV.", "r²SCAN+U can choose the wrong magnetic order, or give one to a crystal that really has none."], "structure": {"cell": {"a": 3.888, "b": 6.038, "c": 11.851}, "sites": [["Ba", "2a", 0, 0, 0], ["La", "4j", 0.5, 0, 0.2979], ["Ni", "2c", 0.5, 0.5, 0], ["O", "2d", 0.5, 0, 0.5], ["O", "8l", 0, 0.2422, 0.3584]], "relaxed_in": "r²SCAN+U (U = 2.4 eV on Ni)", "starting_structure": "a calculated one from the Open Quantum Materials Database"}, "values": {"is_altermagnet": false, "largest_spin_moment_within_a_sphere_μB": 1.62}, "ground_state": {"method": "r²SCAN+U", "program": "dft", "energy_above_hull_meV_per_atom": 0, "magnetic_order": "antiferromagnetic"}, "notes_on_the_results": {"notes": ["In the calculated order, spins are opposed in all of the Ni–Ni pairs at 3.89 Å. The real crystal's pattern can be another.", "It isn't an altermagnet, since a translation takes one spin's atoms to the other's, which makes the two spins' bands the same at every k-point. None of the orders that were searched is one."]}}